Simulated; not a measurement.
{"formula": "SrBi2O6", "space_group": "P-31m", "property": "relaxed structure and ground state", "method": {"name": "revPBE+D3", "program": "dft", "in_general": "The crystal is relaxed with density functional theory in a plane-wave PAW code, using revPBE+D3, with spin. That is revPBE, a GGA functional, with the D3(BJ) correction for dispersion forces. DFT starts from a learned potential's guess (PET-MAD or PET-OMat) where that lies near the starting structure, and from the starting structure too where the guess goes far. A few collinear magnetic orders are tried wherever a moment survives, and the relaxation keeps the starting symmetry unless such an order lowers it. All this is at 0 K, for perfectly ordered crystals, without zero-point energy, spin–orbit coupling or a Hubbard U."}, "values": {"volume_Å3_per_atom": 16.2, "density_g_per_cm3": 6.85, "formation_energy_eV_per_atom": -1.361, "band_gap_eV": 1.27, "least_direct_gap_eV": 1.56, "magnetic_order": "none"}, "structure": {"cell": {"a": 5.621, "c": 5.328}, "sites": [["Sr", "1a", 0, 0, 0], ["Bi", "2d", "1/3", "2/3", 0.5], ["O", "6k", 0.3701, 0, 0.2778]], "relaxed_in": "revPBE+D3", "starting_structure": "a measured one from the Crystallography Open Database", "before_relaxation": {"space_group": "P-31m", "cell": {"a": 5.541, "c": 5.34}, "sites": [["Sr", "1a", 0, 0, 0], ["Bi", "2d", "1/3", "2/3", 0.5], ["O", "6k", 0.3722, 0, 0.2764]]}}, "measured": ["Measured at an unlisted temperature: a = 5.541 Å and c = 5.340 Å (Kumada et al., Journal of Asian Ceramic Societies 2, 150, 2014; COD 1544910). The relaxed volume is 2.7% larger. In the measured cell, the relaxed fractional coordinates put every atom within 0.02 Å of its measured place."], "notes_on_the_results": {"notes": ["Relaxed SrBi₂O₆: space group P-31m, 9 atoms in the primitive cell, 16.20 Å³ per atom, 6.85 g/cm³", "Neighbours: Sr has 6 O at 2.55 Å [SrO₆ octahedron]. Bi has 6 O at 2.14 Å [BiO₆ octahedron, angles 81 to 95°]. O has 2 Bi at 2.14 Å (99° apart) and 1 Sr at 2.55 Å. The shortest Bi–Bi distance is 3.25 Å.", "Formation energy: −1.361 eV per atom, from fcc Sr (space group Fm-3m), rhombohedral Bi (space group R-3m) and O₂ molecules.", "Magnetism: no moments survive from a start with parallel spins.", "Band gap (revPBE+D3): 1.27 eV, indirect, from a point near k = (0.34, 0.33, 0.25) to Γ. The least direct gap is 1.56 eV, at Γ. Here k is in the reciprocal axes of the conventional cell."]}, "run_times": {"this_calculation": ["revPBE+D3 single point, 2 runs (9 atoms): 5 s (80 k-points, spin-polarised) and 5 s (7×7×7 k-mesh) on 4 vCPUs (AMD EPYC).", "revPBE+D3 relaxation (9 atoms, 80 k-points, 5 steps): 6 s on 4 vCPUs (AMD EPYC).", "revPBE+D3 single point with band energies, 2 runs (9 atoms, 80 k-points): 4 s (bands at 15 k-points) and 7 s (bands at 66 k-points) on 4 vCPUs (AMD EPYC).", "s-dftd3, D3 dispersion energies at several volumes (9 atoms): 1 s on 4 vCPUs (AMD EPYC).", "Together these used 1.9 vCPU-minutes."]}}